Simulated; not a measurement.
{"formula": "In5Se", "space_group": "P4/mmm", "property": "relaxed structure and formation energy", "method": {"name": "r²SCAN", "program": "dft", "known_error": "On alloys and other crystals with few anions or none in our tests, it missed measured formation enthalpies by 0.05 eV per atom and volumes by 1.5% on average. Its competing phases and elements may have used any of our builds. Put on one zero, their energies agreed within 0.13 meV per atom in nine of ten, but about one magnetic run in fifty ended in another state."}, "notes": ["A learned potential took the relaxation's first steps, and DFT finished it. No distortion of lower symmetry was looked for, except any that an order of spins or orbitals brings, so the crystal may be unstable against one.", "The hull is built from a list of measured and predicted phases of these elements, in the same method. Most of those were relaxed by a learned potential and then loosely by DFT, which in a few left the potential's cell as it was.", "The states at the Fermi level are averaged over about 0.1 eV.", "A label such as In1 counts that element's sites, in the structure's order.", "Our list of phases has no other structure of this formula, so none was compared."], "structure": {"cell": {"a": 3.553, "c": 12.467}, "sites": [["In", "1a", 0, 0, 0], ["In", "2g", 0, 0, 0.3594], ["In", "2h", 0.5, 0.5, 0.1706], ["Se", "1d", 0.5, 0.5, 0.5]], "relaxed_in": "r²SCAN", "before_relaxation": {"source": "a calculated one from the Alexandria database", "space_group": "P4/mmm", "cell": {"a": 3.608, "c": 12.403}, "sites": [["In", "1a", 0, 0, 0], ["In", "2g", 0, 0, 0.3595], ["In", "2h", 0.5, 0.5, 0.1714], ["Se", "1d", 0.5, 0.5, 0.5]]}}, "values": {"formation_energy_eV_per_atom": -0.098, "energy_above_hull_meV_per_atom": 129, "cohesive_energy_eV_per_atom": 2.52, "band_gap_eV": 0.0, "states_at_fermi_level_per_eV_per_atom": 0.32, "unenhanced_sommerfeld_coefficient_mJ_per_K2_per_mol_of_atoms": 0.76, "density_g_per_cm3": 6.89, "volume_Å3_per_atom": 26.23, "magnetic_order": "none", "dimensions_of_bonding": 3, "is_polar": false, "nearest_neighbours_Å": {"In–Se": 3.06, "In–In": 3.29}, "neighbours": {"In1": "12 In (8 at 3.29 and 4 at 3.55 Å) [cuboctahedron]", "In2": "4 Se at 3.06 Å and 9 In (4 at 3.44, 1 at 3.51 and 4 at 3.55 Å)", "In3": "12 In (4 at 3.29, 4 at 3.44 and 4 at 3.55 Å) [cuboctahedron]", "Se": "8 In at 3.06 Å [SeIn₈ cube]"}, "lowest_mixture_of_other_formulas": [{"formula": "In", "share_of_atoms": 0.667}, {"formula": "InSe", "space_group": "P6_3/mmc", "share_of_atoms": 0.333, "formation_energy_eV_per_atom": -0.682, "structure_is_from": "the Materials Project"}], "energy_above_that_mixture_meV_per_atom": 129}, "notes_on_the_results": {"notes": ["Through its 4 Se, In2 shares a face with 1 In, edges with 8 In, and corners with 8 In (In–Se–In 110 to 180°).", "The formation energy is relative to tetragonal In and trigonal Se.", "No moments survive from a start with parallel spins."]}, "run_times": {"relaxation_and_ground_state": ["The learned potential PET-MAD, first guess at the structure, which DFT may not use (6 atoms): 10 s on 4 vCPUs (AMD EPYC).", "r²SCAN single point, 3 runs (6 atoms): from 9 s (64 k-points, spin-polarised) to 13 s (196 k-points, spin-polarised, light settings) on 4 vCPUs (AMD EPYC), summing to 31 s.", "r²SCAN relaxation (6 atoms, 256 k-points, 9 steps): 27 s on 4 vCPUs (AMD EPYC).", "r²SCAN relaxation (6 atoms, 588 k-points, 6 steps): 10 s on 16 vCPUs (AMD EPYC).", "r²SCAN single point with band energies (6 atoms, 288 k-points, bands at 156 k-points): 19 s on 4 vCPUs (AMD EPYC).", "Together these used 8.5 vCPU-minutes."]}}